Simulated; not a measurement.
{"formula": "W2AlB", "space_group": "P6_3/mmc", "property": "relaxed structure and formation energy", "method": {"name": "r²SCAN", "program": "our DFT code", "known_error": "On alloys and other crystals with few anions or none in our tests, it missed measured formation enthalpies by 0.05 eV per atom and volumes by 1.5% on average. Its competing phases and elements may have used any of our builds. Put on one zero, their energies agreed within 0.13 meV per atom in nine of ten, but about one magnetic run in fifty ended in another state."}, "notes": ["A learned potential took the relaxation's first steps, and DFT finished it. No distortion of lower symmetry was looked for, except any that an order of spins or orbitals brings, so the crystal may be unstable against one.", "The values with spin–orbit coupling rest on a further run, with no atom moved. All the others leave it out. In our tests on six compounds, our DFT code and VASP differed by 0.01 eV per atom on average in the coupling's effect on the formation energy.", "The hull is built from a list of measured and predicted phases of these elements, in the same method. Most of those were relaxed by a learned potential and then loosely by DFT, which in a few left the potential's cell as it was.", "In our tests the cohesive energies of 22 transition metals missed by 0.4 eV per atom on average, and a compound carries its elements' errors in proportion.", "The states at the Fermi level are averaged over about 0.1 eV.", "The formation energy is relative to bcc W, fcc Al and α-rhombohedral B.", "Our list of phases has no other structure of this formula, so none was compared."], "values": {"formation_energy_eV_per_atom": -0.141, "energy_above_hull_meV_per_atom": 123, "cohesive_energy_eV_per_atom": 6.57, "band_gap_eV": 0.0, "states_at_fermi_level_per_eV_per_atom": 0.52, "unenhanced_sommerfeld_coefficient_mJ_per_K2_per_mol_of_atoms": 1.23, "density_g_per_cm3": 12.42, "volume_Å3_per_atom": 13.55, "magnetic_order": "none", "formation_energy_with_spin_orbit_eV_per_atom": -0.124, "band_gap_with_spin_orbit_eV": 0.0, "states_at_fermi_level_with_spin_orbit_per_eV_per_atom": 0.47, "dimensions_of_bonding": 3, "is_polar": false, "nearest_neighbours_Å": {"W–B": 2.15, "W–Al": 2.76}, "neighbours": {"W": "3 B at 2.15 Å, 3 Al at 2.76 Å and 9 W (3 at 3.03 and 6 at 3.06 Å)", "Al": "6 W at 2.76 Å and 6 Al at 3.06 Å [anticuboctahedron]", "B": "6 W at 2.15 Å [BW₆ octahedron]"}, "lowest_mixture_of_other_formulas": [{"formula": "W2B", "space_group": "I4/mcm", "share_of_atoms": 0.469, "formation_energy_eV_per_atom": -0.266, "structure_is_from": "the Materials Project"}, {"formula": "W3Al8", "space_group": "C2/m", "share_of_atoms": 0.344, "formation_energy_eV_per_atom": -0.2, "structure_is_by_analogy": true}, {"formula": "WB", "space_group": "I4_1/amd", "share_of_atoms": 0.188, "formation_energy_eV_per_atom": -0.379, "structure_is_from": "the Materials Project"}], "energy_above_that_mixture_meV_per_atom": 123}, "structure": {"cell": {"a": 3.058, "c": 13.389}, "sites": [["W", "4f", "1/3", "2/3", 0.5919], ["Al", "2c", "1/3", "2/3", 0.25], ["B", "2a", 0, 0, 0]], "relaxed_in": "r²SCAN", "before_relaxation": {"source": "a calculated one from the Open Quantum Materials Database", "space_group": "P6_3/mmc", "cell": {"a": 3.068, "c": 13.526}, "sites": [["W", "4f", "1/3", "2/3", 0.5921], ["Al", "2c", "1/3", "2/3", 0.25], ["B", "2a", 0, 0, 0]]}}, "notes_on_the_results": {"notes": ["No lower state came from starting with parallel or opposed spins."]}, "run_times": {"relaxation_and_ground_state": ["The learned potential PET-MAD, first guess at the structure, which DFT may not use (8 atoms): 10 s on 4 vCPUs (Intel Xeon).", "Our DFT code, r²SCAN single point, 9 runs (8 atoms): from 4 s to 20 s (both of those: 432 k-points, spin-polarised, light settings) on 4 vCPUs, summing to 94 s.", "Our DFT code, r²SCAN single point, 2 runs (16 atoms, 216 k-points, spin-polarised, light settings): 11 to 12 s each on 16 vCPUs.", "Our DFT code, r²SCAN relaxation (8 atoms, 432 k-points, 5 steps): 6 s on 4 vCPUs (AMD EPYC).", "Our DFT code, r²SCAN relaxation (8 atoms, 1,024 k-points, 4 steps): 4 s on 16 vCPUs (AMD EPYC).", "Our DFT code, r²SCAN single point with band energies (8 atoms, 507 k-points, bands at 164 k-points): 8 s on 4 vCPUs (AMD EPYC).", "Our DFT code, r²SCAN single point with density of states (8 atoms, 300 k-points, 2,400-point k-mesh for the density of states): 4 s on 4 vCPUs (AMD EPYC).", "Our DFT code, r²SCAN+SOC single point with density of states (8 atoms, 300 k-points, 2,400-point k-mesh for the density of states): 8 s on 16 vCPUs (AMD EPYC).", "Together these used 17 vCPU-minutes."]}}